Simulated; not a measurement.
{"material": "amorphous SiO₂/largely crystalline HfO₂ with an oxide layer of 50% Be and 50% Ti", "family": "dipole layers between amorphous silica and largely crystalline hafnia", "design": {"dopant": "Ti", "codopant": "Be", "share": 50}, "added_cations_1e14_per_cm2": {"Be": 3.63, "Ti": 3.63}, "method": "Learned potentials made this structure. NEP89 quenched the two films, and PET-MAD relaxed them, and then, with every mass set to 25 u, melted the middle of the stack at 5000 K, held it at 3200 K for 4.5 ps, cooled it to 1400 K in 9 ps and then to 100 K, and relaxed it. r²SCAN at 500 eV (PAW, Γ point, dipole correction) then relaxed it for up to 12 steps, towards 0.12 eV/Å. Atoms tagged 0 stayed where the potentials put them, and those tagged 2 moved as one body. The undoped stacks' and crystalline oxides' values were calculated beforehand in the DFT code, with the same PAW files. A threshold shift is the vacuum step of a blank, which is the same stack with a layer of HfO₂, less this stack's.", "check_against_measurements": "This method missed its check: for six elements, differences between mean shifts were 0.32 V off, where 0.25 was allowed and predicting no change gives 0.44. That supports a large change's direction, and not its size. The other quantities are unchecked. No measured shift was compared for Be. Measured with Ti alone, in other stacks: about +0.25 V for 1 nm of its oxide (Maeng et al., Applied Physics Letters 96, 082905, 2010).", "limits": "There is no silicon channel, gate metal or fixed charge, and the layer was put at the interface by hand. The potentials have no explicit long-range electrostatics. PET-MAD's energies favour large dipoles more than r²SCAN's do, so it probably exaggerates differences between layers. The slab's free faces can set its gap. The melt's height is fixed by an assumed volume for each oxide, which the added thickness mostly repeats.", "note": "This is one small glass. Its step scatters from glass to glass by 0.6 to 1.2 V, depending on the layer, so only the mean of many is a prediction. A state's shares are as the DFT code divides it among the atoms, and another division would give other shares.", "zero_of_the_shifts": "The blank only adds HfO₂ to HfO₂, which should shift nothing, yet its vacuum step lies 0.26 ± 0.05 V from that of the stack with no layer, for an unknown cause. So the zero of these shifts is unsure by about that much, and those from the blank were mostly more negative than the measured ones.", "threshold_shift_of_all_cells_V": {"mean": 0.081, "standard_error": 0.068, "cells": 128, "mean_from_the_stack_with_no_layer": 0.345}, "r2SCAN": {"vacuum_step_hafnia_less_silica_eV": -1.728, "slab_gap_eV": 2.632, "highest_filled_state_shares": {"O": 0.94, "Si": 0.05, "Hf": 0.0, "Be": 0.01, "Ti": 0.0}, "lowest_empty_state_shares": {"O": 0.2, "Si": 0.0, "Hf": 0.05, "Be": 0.0, "Ti": 0.75}, "threshold_shift_V": 0.712, "largest_force_left_eV_per_angstrom": 0.106, "dopants": {"Be": {"effective_coordination_number": 3.13, "oxygen_bond_angstrom": 1.575, "share_of_its_oxygens_on_Si": 0.46, "share_of_its_oxygens_on_Hf": 0.54}, "Ti": {"effective_coordination_number": 4.55, "oxygen_bond_angstrom": 1.888, "share_of_its_oxygens_on_Si": 0.25, "share_of_its_oxygens_on_Hf": 0.81}}, "Si_O_Si_bridges": 39, "oxygens_on_one_Si": 17, "O_O_bonds": 0}, "structure_from_the_learned_potentials": {"cell_angstrom": [10.5, 10.5, 28.0], "elements": "O Si O O O Si Si Si Si O O Si O O O O Si O O O O O O Si O Si O O O O O Si O O O O Si O O Si O O Si O Si Si O O O Si Si Si Si O Si Si O Si O O O Si Si O O O O O O O O O O Hf O O O Hf Hf Hf O O O Hf O O O O Hf Hf Hf Hf O Hf Hf O O O O O Hf Hf O O O Hf Hf Hf O O O O O O O Hf O O O O O O O Hf O O Hf Hf Hf O O Hf O O O O Hf O O O O O O Hf O O O Be O O Ti Be Be O O O Ti Ti Be Ti O O O O", "tags": "10011101111111000001100011010111011110101011100001010001110100000111000122221112212121111111212211222121222122221112111221121212211122112211221211111111111111111111", "positions_angstrom": [[5.489, 8.813, 15.573], [4.524, 10.298, 5.677], [1.972, 4.996, 6.223], [3.101, 10.183, 9.718], [1.999, 5.03, 10.561], [3.706, 2.648, 11.977], [3.104, 3.962, 6.793], [10.176, 6.482, 13.25], [6.47, 8.992, 10.595], [10.304, 7.319, 10.633], [8.942, 4.219, 19.282], [1.474, 9.056, 13.628], [0.976, 0.749, 10.955], [7.342, 2.622, 10.046], [4.598, 0.019, 7.315], [3.506, 0.895, 5.014], [0.924, 6.164, 6.688], [7.426, 4.479, 6.07], [9.435, 8.549, 8.387], [2.422, 8.821, 14.985], [6.64, 0.063, 11.112], [1.912, 10.171, 6.618], [0.801, 6.593, 8.257], [9.848, 1.529, 6.021], [0.762, 7.65, 13.327], [5.509, 5.704, 14.201], [3.828, 8.836, 5.453], [8.243, 0.782, 15.022], [4.62, 3.964, 6.126], [0.028, 3.259, 11.071], [4.466, 5.924, 10.244], [10.347, 7.501, 9.115], [3.237, 8.404, 7.971], [3.556, 1.078, 11.758], [5.141, 4.45, 15.234], [4.724, 2.818, 13.19], [2.407, 0.125, 11.147], [7.57, 10.186, 7.27], [3.595, 4.74, 17.442], [2.565, 8.672, 6.497], [8.927, 1.353, 11.82], [9.697, 3.078, 6.428], [5.542, 2.763, 18.274], [5.812, 7.751, 11.48], [5.782, 6.135, 11.182], [2.15, 1.126, 5.897], [9.974, 0.565, 7.334], [9.91, 5.659, 6.304], [6.497, 2.114, 6.657], [3.457, 4.721, 9.873], [7.138, 0.727, 6.087], [7.848, 1.146, 10.695], [8.919, 4.444, 6.776], [8.658, 4.427, 8.394], [4.135, 9.626, 8.6], [7.315, 4.11, 9.368], [5.502, 9.103, 9.281], [1.168, 4.144, 11.666], [6.092, 4.233, 8.272], [2.331, 9.445, 12.318], [2.488, 2.455, 6.792], [8.942, 10.105, 8.152], [6.124, 3.7, 6.729], [1.508, 7.546, 6.014], [8.492, 1.073, 5.242], [7.034, 5.358, 10.402], [8.654, 0.384, 9.49], [8.811, 6.84, 12.55], [3.309, 4.565, 8.258], [6.03, 0.002, 5.141], [0.724, 1.404, 5.164], [4.064, 3.372, 10.556], [3.662, 2.865, 21.168], [5.412, 3.982, 21.45], [0.166, 5.392, 20.968], [5.406, 5.353, 22.919], [1.954, 9.719, 19.271], [7.327, 0.589, 18.98], [7.243, 5.747, 18.882], [7.165, 1.399, 22.559], [7.163, 0.142, 20.977], [8.044, 5.094, 17.114], [1.911, 0.103, 22.931], [8.992, 3.064, 17.38], [7.16, 8.116, 21.16], [5.31, 9.492, 19.34], [1.816, 1.747, 18.588], [7.033, 2.418, 17.678], [1.571, 7.905, 17.024], [3.514, 0.557, 18.886], [0.016, 5.647, 18.899], [0.554, 4.436, 15.24], [3.651, 5.393, 20.968], [8.301, 6.847, 15.936], [8.916, 3.981, 21.452], [8.909, 5.356, 22.92], [1.897, 4.351, 19.4], [2.932, 1.013, 15.057], [8.918, 0.103, 22.929], [5.413, 0.104, 22.932], [5.41, 9.234, 21.46], [3.504, 5.932, 18.923], [3.659, 0.141, 20.976], [5.42, 0.778, 15.038], [0.165, 2.866, 21.17], [3.656, 6.644, 22.553], [1.913, 3.983, 21.456], [0.179, 0.305, 18.658], [0.164, 0.143, 20.972], [0.159, 8.117, 21.163], [5.416, 2.546, 22.979], [1.905, 7.796, 22.983], [8.935, 9.471, 19.147], [5.609, 4.14, 19.156], [4.371, 2.314, 17.268], [3.664, 1.396, 22.559], [0.447, 4.058, 17.438], [7.39, 7.579, 17.692], [8.541, 8.867, 15.526], [1.915, 2.546, 22.986], [5.41, 7.793, 22.981], [9.493, 3.364, 15.455], [0.46, 9.574, 16.987], [7.158, 6.646, 22.548], [1.693, 6.896, 18.841], [7.155, 5.392, 20.964], [5.406, 8.409, 17.655], [8.911, 9.234, 21.456], [0.165, 1.395, 22.56], [5.413, 1.534, 19.367], [6.807, 10.167, 17.295], [4.252, 2.545, 15.078], [7.167, 2.867, 21.166], [8.906, 7.796, 22.98], [3.619, 7.332, 17.237], [8.886, 6.781, 19.518], [1.908, 9.234, 21.456], [3.658, 8.117, 21.169], [3.795, 9.957, 17.226], [2.283, 3.283, 12.472], [1.909, 5.354, 22.93], [8.914, 2.546, 22.986], [9.045, 1.578, 19.094], [0.158, 6.648, 22.553], [1.595, 6.175, 15.924], [5.666, 5.405, 12.625], [9.996, 1.264, 16.905], [10.336, 1.734, 11.313], [5.4, 6.726, 18.955], [6.811, 6.426, 14.801], [3.368, 5.499, 15.799], [1.594, 3.285, 18.335], [8.872, 7.985, 18.485], [4.129, 6.528, 14.477], [0.543, 5.075, 12.96], [0.351, 10.139, 14.111], [3.869, 10.042, 15.386], [6.874, 10.175, 15.468], [8.85, 7.576, 11.237], [9.753, 10.394, 15.526], [9.791, 6.055, 14.802], [7.928, 8.38, 10.386], [2.518, 3.868, 15.176], [10.06, 7.176, 17.422]]}, "structure_after_r2SCAN": {"cell_angstrom": [10.5, 10.5, 28.0], "elements": "O Si O O O Si Si Si Si O O Si O O O O Si O O O O O O Si O Si O O O O O Si O O O O Si O O Si O O Si O Si Si O O O Si Si Si Si O Si Si O Si O O O Si Si O O O O O O O O O O Hf O O O Hf Hf Hf O O O Hf O O O O Hf Hf Hf Hf O Hf Hf O O O O O Hf Hf O O O Hf Hf Hf O O O O O O O Hf O O O O O O O Hf O O Hf Hf Hf O O Hf O O O O Hf O O O O O O Hf O O O Be O O Ti Be Be O O O Ti Ti Be Ti O O O O", "tags": "10011101111111000001100011010111011110101011100001010001110100000111000122221112212121111111212211222121222122221112111221121212211122112211221211111111111111111111", "positions_angstrom": [[5.71, 9.049, 15.546], [4.524, 10.298, 5.677], [1.972, 4.996, 6.223], [3.121, 10.268, 9.682], [2.024, 5.093, 10.534], [3.72, 2.742, 11.975], [3.104, 3.962, 6.793], [10.315, 6.657, 13.248], [6.493, 9.045, 10.587], [10.363, 7.399, 10.636], [9.171, 4.499, 19.256], [1.638, 9.216, 13.607], [1.04, 0.896, 10.948], [7.355, 2.658, 10.056], [4.598, 0.019, 7.315], [3.506, 0.895, 5.014], [0.924, 6.164, 6.688], [7.426, 4.479, 6.07], [9.435, 8.549, 8.387], [2.628, 9.022, 14.937], [6.65, 0.119, 11.092], [1.912, 10.171, 6.618], [0.801, 6.593, 8.257], [9.848, 1.529, 6.021], [0.914, 7.807, 13.359], [5.742, 5.876, 14.181], [3.828, 8.836, 5.453], [8.45, 1.023, 14.983], [4.62, 3.964, 6.126], [0.014, 3.37, 11.12], [4.5, 5.97, 10.254], [10.382, 7.532, 9.112], [3.237, 8.404, 7.971], [3.619, 1.169, 11.753], [5.387, 4.637, 15.226], [4.753, 2.972, 13.167], [2.463, 0.239, 11.109], [7.57, 10.186, 7.27], [3.839, 4.954, 17.4], [2.565, 8.672, 6.497], [8.965, 1.382, 11.8], [9.697, 3.078, 6.428], [5.765, 3.01, 18.276], [5.849, 7.803, 11.473], [5.838, 6.192, 11.158], [2.15, 1.126, 5.897], [9.974, 0.565, 7.334], [9.91, 5.659, 6.304], [6.497, 2.114, 6.657], [3.483, 4.777, 9.858], [7.138, 0.727, 6.087], [7.875, 1.185, 10.682], [8.919, 4.444, 6.776], [8.658, 4.427, 8.394], [4.135, 9.626, 8.6], [7.321, 4.133, 9.358], [5.504, 9.117, 9.287], [1.195, 4.242, 11.656], [6.092, 4.233, 8.272], [2.422, 9.538, 12.247], [2.488, 2.455, 6.792], [8.942, 10.105, 8.152], [6.124, 3.7, 6.729], [1.508, 7.546, 6.014], [8.492, 1.073, 5.242], [7.067, 5.41, 10.361], [8.664, 0.41, 9.478], [8.932, 7.049, 12.609], [3.309, 4.565, 8.258], [6.03, 0.002, 5.141], [0.724, 1.404, 5.164], [4.084, 3.438, 10.552], [3.903, 3.149, 21.133], [5.653, 4.266, 21.414], [0.406, 5.676, 20.932], [5.646, 5.637, 22.883], [2.196, 9.995, 19.245], [7.571, 0.857, 18.946], [7.479, 6.026, 18.857], [7.406, 1.683, 22.523], [7.403, 0.426, 20.942], [8.269, 5.356, 17.095], [2.152, 0.387, 22.895], [9.209, 3.319, 17.352], [7.4, 8.4, 21.124], [5.532, 9.76, 19.3], [2.036, 2.009, 18.544], [7.247, 2.681, 17.657], [1.794, 8.146, 16.986], [3.767, 0.821, 18.842], [0.245, 5.918, 18.864], [0.774, 4.648, 15.216], [3.891, 5.677, 20.932], [8.513, 7.094, 15.908], [9.156, 4.265, 21.417], [9.15, 5.64, 22.884], [2.137, 4.607, 19.362], [3.117, 1.233, 15.082], [9.158, 0.387, 22.894], [5.653, 0.388, 22.897], [5.65, 9.518, 21.424], [3.741, 6.164, 18.87], [3.9, 0.425, 20.94], [5.618, 1.024, 15.029], [0.405, 3.15, 21.134], [3.896, 6.928, 22.518], [2.153, 4.267, 21.42], [0.423, 0.566, 18.618], [0.405, 0.427, 20.936], [0.399, 8.401, 21.127], [5.657, 2.83, 22.943], [2.145, 8.08, 22.947], [9.166, 9.734, 19.105], [5.83, 4.404, 19.132], [4.577, 2.505, 17.302], [3.904, 1.68, 22.523], [0.662, 4.302, 17.417], [7.621, 7.845, 17.669], [8.752, 9.119, 15.522], [2.156, 2.83, 22.951], [5.651, 8.077, 22.945], [9.717, 3.577, 15.434], [0.71, 9.829, 16.956], [7.398, 6.93, 22.513], [1.928, 7.146, 18.798], [7.396, 5.676, 20.928], [5.629, 8.66, 17.626], [9.151, 9.518, 21.42], [0.405, 1.679, 22.524], [5.662, 1.803, 19.387], [7.011, 10.437, 17.266], [4.443, 2.772, 15.076], [7.407, 3.151, 21.13], [9.146, 8.08, 22.944], [3.844, 7.545, 17.178], [9.128, 7.059, 19.488], [2.149, 9.518, 21.421], [3.898, 8.401, 21.133], [4.004, 10.169, 17.195], [2.289, 3.358, 12.471], [2.15, 5.638, 22.894], [9.154, 2.83, 22.95], [9.284, 1.851, 19.075], [0.399, 6.932, 22.517], [1.808, 6.398, 15.906], [5.838, 5.495, 12.623], [10.171, 1.484, 16.88], [10.362, 1.832, 11.317], [5.625, 6.986, 18.908], [7.028, 6.63, 14.772], [3.58, 5.753, 15.775], [1.826, 3.543, 18.294], [9.105, 8.25, 18.446], [4.372, 6.724, 14.443], [0.649, 5.247, 12.922], [0.545, 10.33, 14.079], [4.074, 10.263, 15.357], [7.084, 10.433, 15.441], [8.93, 7.722, 11.266], [9.963, 10.628, 15.504], [9.982, 6.241, 14.813], [7.966, 8.458, 10.408], [2.74, 4.107, 15.15], [10.285, 7.438, 17.378]]}, "run_times": ["melt and quench of 2 cells with the learned potential PET-MAD, 64 runs (164 atoms): 2,217 to 6,527 s each on 4 vCPUs (AMD EPYC, Intel Xeon).", "r²SCAN relaxation, 128 runs (164 atoms): 104 to 839 s each on 16 vCPUs (AMD EPYC, Intel Xeon).", "HSE06 single point, 4 runs (164 atoms): 380 to 562 s each on 16 vCPUs (AMD EPYC)."]}